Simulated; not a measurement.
{"material": "amorphous SiO₂/largely crystalline HfO₂ with an oxide layer of B, at 3.6×10¹⁴ cations/cm²", "family": "thinner and thicker dipole layers between amorphous silica and largely crystalline hafnia", "design": {"dopant": "B", "codopant": null, "share": 50, "cations": 4}, "added_cations_1e14_per_cm2": {"B": 3.63}, "method": "Learned potentials made this structure. NEP89 quenched the two films, and PET-MAD relaxed them, and then, with every mass set to 25 u, melted the middle of the stack at 5000 K, held it at 3200 K for 4.5 ps, cooled it to 1400 K in 9 ps and then to 100 K, and relaxed it. r²SCAN at 500 eV (PAW, Γ point, dipole correction) then relaxed it for up to 12 steps, towards 0.12 eV/Å. Atoms tagged 0 stayed where the potentials put them, and those tagged 2 moved as one body. The undoped stacks' and crystalline oxides' values were calculated beforehand in the DFT code, with the same PAW files. A threshold shift is the vacuum step of a blank, which is the same stack with a layer of HfO₂, less this stack's. The blank's layer has as many cations as this one. What HSE06 adds to the blank is taken from a blank with eight. No cell was tested for whether bonds still join the silica to the hafnia.", "check_against_measurements": "At this dose the method failed its check. With La, Al and Y, mean shifts from the blank were 0.165 V off, where predicting no shift gives 0.166, though the three came out in the measured order. From the stack with no layer, which wasn't the check's zero, they were 0.05 V off. The measured values were interpolated or scaled from other doses, and the other elements and quantities are unchecked at this one. No measured shift was compared for B.", "limits": "There is no silicon channel, gate metal or fixed charge, and the layer was put at the interface by hand. The potentials have no explicit long-range electrostatics. PET-MAD's energies favour large dipoles more than r²SCAN's do, so it probably exaggerates differences between layers. The slab's free faces can set its gap. The melt's height is fixed by an assumed volume for each oxide, which the added thickness mostly repeats.", "note": "This is one small glass. Its step scatters from glass to glass by 0.6 to 1.2 V, depending on the layer, so only the mean of many is a prediction. A state's shares are as the DFT code divides it among the atoms, and another division would give other shares.", "zero_of_the_shifts": "The blank only adds HfO₂ to HfO₂, which should shift nothing, yet its vacuum step lies 0.21 ± 0.05 V from that of the stack with no layer, for an unknown cause. So the zero of these shifts is unsure by about that much, and those from the blank were mostly more negative than the measured ones. This layer's mean shift is negative from the blank and positive from the stack with no layer, so the calculation doesn't show which way it moves a threshold.", "threshold_shift_of_all_cells_V": {"mean": -0.098, "standard_error": 0.08, "cells": 127, "mean_from_the_stack_with_no_layer": 0.111}, "r2SCAN": {"vacuum_step_hafnia_less_silica_eV": -2.938, "slab_gap_eV": 3.623, "highest_filled_state_shares": {"Si": 0.02, "O": 0.94, "Hf": 0.03, "B": 0.01}, "lowest_empty_state_shares": {"Si": 0.0, "O": 0.44, "Hf": 0.56, "B": 0.0}, "threshold_shift_V": 0.965, "largest_force_left_eV_per_angstrom": 0.067, "dopants": {"B": {"effective_coordination_number": 2.99, "oxygen_bond_angstrom": 1.369, "share_of_its_oxygens_on_Si": 0.75, "share_of_its_oxygens_on_Hf": 0.25}}, "Si_O_Si_bridges": 41, "oxygens_on_one_Si": 14, "O_O_bonds": 0}, "structure_from_the_learned_potentials": {"cell_angstrom": [10.5, 10.5, 28.0], "elements": "Si O O O O O Si Si Si O O Si O O O O Si O Si O O Si Si O O O Si O O Si O O Si Si O Si O Si O O Si Si Si O O O O O Si O O O O O O O O O Si O O O Si O Si O Si O O O Si O Hf Hf Hf O O O O O O O O O O O O Hf Hf Hf O O Hf Hf Hf O Hf Hf O Hf Hf O O O O O Hf O O O Hf Hf O Hf O O O Hf O Hf O O O O O O O O Hf O O O O O O Hf Hf Hf O Hf O O O O O O B B O O O B B O", "tags": "1110001011101001010110000001010001111000110010010101001010110110100101012222112221122111111211222121212111221111211122122111122222122121222111221111111111", "positions_angstrom": [[10.409, 6.695, 13.619], [9.205, 5.212, 9.919], [5.055, 0.575, 10.303], [1.648, 9.165, 5.759], [3.771, 7.743, 5.381], [7.476, 1.032, 6.022], [3.812, 0.873, 11.278], [8.667, 5.42, 8.435], [8.506, 5.564, 11.317], [2.767, 10.207, 10.91], [7.651, 4.233, 11.653], [5.131, 8.196, 6.168], [8.816, 9.011, 11.691], [7.151, 5.95, 8.315], [3.136, 3.356, 7.324], [7.513, 6.825, 11.124], [9.757, 3.975, 6.412], [9.699, 5.976, 12.339], [4.71, 3.02, 7.296], [10.304, 8.274, 13.92], [1.912, 4.162, 9.62], [0.182, 9.459, 6.375], [2.316, 7.725, 6.077], [6.136, 0.165, 8.044], [9.752, 8.157, 6.037], [8.655, 4.036, 7.601], [6.038, 0.501, 6.484], [1.04, 8.415, 11.21], [9.465, 2.635, 5.607], [1.916, 3.367, 11.054], [4.958, 1.707, 6.358], [1.26, 6.576, 5.658], [10.224, 6.617, 6.222], [2.682, 8.612, 11.131], [1.624, 9.543, 14.813], [7.499, 2.62, 11.429], [3.379, 7.049, 16.012], [5.891, 5.716, 7.326], [1.317, 1.88, 8.626], [0.708, 3.971, 7.13], [5.948, 1.364, 9.242], [2.375, 5.153, 13.642], [0.189, 0.71, 8.784], [9.818, 6.382, 7.794], [10.306, 3.206, 13.497], [0.458, 9.828, 7.95], [9.933, 0.17, 5.659], [7.301, 1.979, 9.928], [9.016, 1.282, 6.375], [3.06, 2.248, 10.959], [6.062, 6.858, 6.152], [10.376, 0.177, 10.282], [9.345, 1.273, 7.996], [4.539, 5.926, 8.218], [3.398, 7.676, 10.012], [2.402, 7.455, 7.687], [1.5, 6.486, 13.42], [9.585, 5.311, 5.484], [10.355, 9.581, 11.483], [3.64, 8.341, 12.43], [4.741, 8.423, 7.738], [3.914, 5.542, 13.898], [7.568, 8.047, 12.205], [5.104, 2.772, 8.84], [4.571, 6.576, 14.964], [5.697, 9.625, 5.661], [1.774, 3.389, 8.195], [0.436, 2.744, 11.27], [5.662, 4.224, 6.726], [8.029, 4.066, 15.406], [3.788, 7.325, 8.494], [5.082, 7.92, 14.211], [4.368, 4.511, 22.179], [7.868, 9.763, 22.198], [6.118, 1.846, 21.083], [7.868, 0.731, 20.805], [1.774, 4.558, 15.064], [5.91, 1.814, 14.395], [6.12, 8.469, 22.567], [4.369, 3.258, 20.595], [7.872, 8.513, 20.612], [9.879, 5.912, 14.965], [2.764, 8.853, 18.654], [6.116, 5.658, 22.612], [6.115, 0.412, 22.619], [4.418, 2.852, 16.491], [5.834, 1.419, 19.02], [10.053, 3.73, 15.352], [0.524, 8.827, 18.573], [1.803, 5.607, 16.86], [6.421, 9.478, 18.501], [4.368, 0.73, 20.797], [6.35, 2.93, 15.914], [7.792, 6.34, 15.375], [4.367, 9.765, 22.194], [0.868, 0.732, 20.798], [0.868, 4.512, 22.185], [7.463, 4.998, 18.861], [4.37, 8.51, 20.611], [2.592, 9.023, 16.449], [7.866, 4.511, 22.183], [7.79, 7.3, 13.627], [2.618, 0.415, 22.615], [7.435, 1.537, 16.739], [5.836, 5.778, 15.583], [6.174, 3.877, 18.036], [2.62, 7.101, 21.092], [9.614, 3.219, 22.558], [3.122, 4.964, 18.119], [6.058, 8.715, 12.196], [4.169, 3.306, 18.321], [4.523, 10.063, 18.754], [9.621, 8.471, 22.568], [7.869, 7.979, 18.192], [9.647, 7.301, 19.065], [1.14, 10.436, 17.495], [7.868, 5.986, 20.799], [9.617, 1.849, 21.087], [1.098, 7.537, 17.146], [9.619, 7.102, 21.093], [2.62, 5.66, 22.612], [2.684, 1.941, 18.857], [9.114, 9.667, 18.288], [7.73, 8.066, 16.287], [0.535, 4.113, 17.314], [2.619, 3.219, 22.55], [0.863, 3.259, 20.601], [9.619, 0.414, 22.619], [2.618, 1.848, 21.081], [7.867, 3.259, 20.598], [2.315, 4.278, 12.314], [9.618, 5.659, 22.613], [0.87, 5.984, 20.799], [10.42, 1.951, 16.093], [0.868, 8.51, 20.611], [0.695, 1.928, 17.848], [0.868, 9.766, 22.194], [6.119, 7.102, 21.091], [6.117, 3.217, 22.552], [7.738, 0.687, 18.403], [8.319, 5.846, 17.416], [6.097, 2.28, 12.129], [4.369, 5.984, 20.794], [2.618, 8.472, 22.565], [4.344, 0.883, 12.827], [0.391, 10.277, 12.876], [5.452, 1.642, 13.152], [0.633, 9.391, 13.909], [6.394, 6.689, 19.013], [4.151, 10.144, 16.867], [9.505, 1.781, 18.936], [4.927, 8.346, 12.91], [10.046, 2.631, 12.307], [8.842, 1.993, 12.069]]}, "structure_after_r2SCAN": {"cell_angstrom": [10.5, 10.5, 28.0], "elements": "Si O O O O O Si Si Si O O Si O O O O Si O Si O O Si Si O O O Si O O Si O O Si Si O Si O Si O O Si Si Si O O O O O Si O O O O O O O O O Si O O O Si O Si O Si O O O Si O Hf Hf Hf O O O O O O O O O O O O Hf Hf Hf O O Hf Hf Hf O Hf Hf O Hf Hf O O O O O Hf O O O Hf Hf O Hf O O O Hf O Hf O O O O O O O O Hf O O O O O O Hf Hf Hf O Hf O O O O O O B B O O O B B O", "tags": "1110001011101001010110000001010001111000110010010101001010110110100101012222112221122111111211222121212111221111211122122111122222122121222111221111111111", "positions_angstrom": [[10.321, 6.675, 13.691], [9.189, 5.23, 9.933], [5.028, 0.586, 10.311], [1.648, 9.165, 5.759], [3.771, 7.743, 5.381], [7.476, 1.032, 6.022], [3.798, 0.873, 11.303], [8.667, 5.42, 8.435], [8.495, 5.496, 11.35], [2.771, 10.179, 10.989], [7.702, 4.127, 11.668], [5.131, 8.196, 6.168], [8.808, 8.938, 11.702], [7.151, 5.95, 8.315], [3.136, 3.356, 7.324], [7.468, 6.737, 11.224], [9.757, 3.975, 6.412], [9.656, 5.902, 12.42], [4.71, 3.02, 7.296], [10.239, 8.256, 13.963], [1.887, 4.152, 9.636], [0.182, 9.459, 6.375], [2.316, 7.725, 6.077], [6.136, 0.165, 8.044], [9.752, 8.157, 6.037], [8.655, 4.036, 7.601], [6.038, 0.501, 6.484], [1.041, 8.382, 11.237], [9.465, 2.635, 5.607], [1.887, 3.351, 11.066], [4.958, 1.707, 6.358], [1.26, 6.576, 5.658], [10.224, 6.617, 6.222], [2.684, 8.579, 11.16], [1.519, 9.536, 14.882], [7.53, 2.521, 11.43], [3.252, 7.041, 16.064], [5.891, 5.716, 7.326], [1.317, 1.88, 8.626], [0.708, 3.971, 7.13], [5.93, 1.353, 9.237], [2.255, 5.085, 13.708], [0.189, 0.71, 8.784], [9.818, 6.382, 7.794], [10.196, 3.125, 13.534], [0.458, 9.828, 7.95], [9.933, 0.17, 5.659], [7.293, 1.936, 9.925], [9.016, 1.282, 6.375], [3.044, 2.246, 10.972], [6.062, 6.858, 6.152], [10.381, 0.139, 10.28], [9.345, 1.273, 7.996], [4.539, 5.926, 8.218], [3.404, 7.681, 10.017], [2.402, 7.455, 7.687], [1.416, 6.448, 13.516], [9.585, 5.311, 5.484], [10.344, 9.54, 11.477], [3.625, 8.258, 12.466], [4.741, 8.423, 7.738], [3.796, 5.442, 14.011], [7.556, 7.997, 12.254], [5.104, 2.772, 8.84], [4.447, 6.504, 15.039], [5.697, 9.625, 5.661], [1.774, 3.389, 8.195], [0.422, 2.706, 11.305], [5.662, 4.224, 6.726], [7.919, 4.156, 15.46], [3.788, 7.325, 8.494], [5.052, 7.781, 14.251], [4.095, 4.698, 22.292], [7.596, 9.951, 22.31], [5.845, 2.034, 21.195], [7.595, 0.919, 20.917], [1.619, 4.494, 15.114], [5.64, 2.166, 14.439], [5.847, 8.656, 22.679], [4.096, 3.445, 20.707], [7.599, 8.7, 20.724], [9.801, 5.937, 15.08], [2.513, 8.922, 18.776], [5.843, 5.846, 22.724], [5.842, 0.6, 22.731], [4.164, 3.008, 16.595], [5.552, 1.606, 19.133], [9.906, 3.706, 15.361], [0.281, 8.908, 18.639], [1.594, 5.63, 16.891], [6.15, 9.658, 18.601], [4.095, 0.918, 20.91], [6.08, 3.219, 15.981], [7.691, 6.362, 15.456], [4.095, 9.952, 22.306], [0.595, 0.919, 20.91], [0.595, 4.7, 22.297], [7.209, 5.17, 18.988], [4.098, 8.698, 20.723], [2.41, 9.018, 16.544], [7.594, 4.698, 22.295], [7.793, 7.29, 13.7], [2.345, 0.602, 22.728], [7.116, 1.785, 16.86], [5.716, 5.672, 15.668], [5.9, 4.076, 18.18], [2.347, 7.288, 21.204], [9.342, 3.406, 22.67], [2.857, 5.057, 18.224], [6.04, 8.654, 12.269], [3.937, 3.406, 18.428], [4.238, 10.212, 18.876], [9.348, 8.659, 22.68], [7.586, 8.155, 18.248], [9.356, 7.467, 19.17], [0.906, 10.492, 17.576], [7.596, 6.174, 20.912], [9.344, 2.037, 21.199], [0.918, 7.567, 17.256], [9.347, 7.289, 21.205], [2.347, 5.847, 22.725], [2.453, 2.019, 18.973], [8.836, 9.816, 18.313], [7.44, 8.096, 16.348], [0.368, 4.11, 17.348], [2.346, 3.407, 22.662], [0.591, 3.446, 20.713], [9.346, 0.602, 22.731], [2.345, 2.035, 21.193], [7.595, 3.446, 20.71], [2.234, 4.259, 12.351], [9.345, 5.847, 22.725], [0.597, 6.171, 20.911], [10.117, 1.954, 16.203], [0.596, 8.697, 20.723], [0.438, 1.99, 17.928], [0.595, 9.953, 22.306], [5.846, 7.289, 21.203], [5.844, 3.404, 22.664], [7.468, 0.871, 18.472], [8.113, 5.926, 17.533], [6.182, 2.142, 12.187], [4.097, 6.171, 20.906], [2.345, 8.659, 22.677], [4.298, 0.936, 12.863], [0.35, 10.238, 12.888], [5.374, 1.735, 13.198], [0.56, 9.371, 13.936], [6.147, 6.871, 19.122], [3.9, 10.21, 16.989], [9.245, 1.923, 19.039], [4.906, 8.245, 12.952], [10.024, 2.546, 12.326], [8.861, 1.857, 12.05]]}, "run_times": ["melt and quench of 2 cells with the learned potential PET-MAD, 64 runs (154 atoms): 2,157 to 5,452 s each on 4 vCPUs (AMD EPYC, Intel Xeon).", "r²SCAN relaxation, 128 runs (154 atoms): 102 to 802 s each on 16 vCPUs (AMD EPYC, Intel Xeon).", "HSE06 single point, 4 runs (154 atoms): 323 to 417 s each on 16 vCPUs (AMD EPYC)."]}